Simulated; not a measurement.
{"fragment": "Mo(OH)Cl4", "formula": "MoHOCl4", "face": "hexagonal MoSi₂(10-11)", "about": "Part of a network of reactions for the thermal atomic layer deposition of MoSi2 on itself. The slab was cut from the crystal at rev-vdW-DF2's lattice (a = 4.612, c = 6.600 Å), and is 6.8 Å thick, with its lowest 45% of atoms held and Si outermost. In rev-vdW-DF2 it had the lowest surface energy, by only 0.7%, of 24 endings of 6 low-index faces that aren't polar, each in its smallest cell, at chemical potentials midway between those of the film's equilibria with its two neighbouring solids. In rev-vdW-DF2's tests of this slab with Cl, CO and an adatom, a finer k-mesh than the energies' moved an energy of adsorption by up to 0.02 eV (1.5%), a wider cell (where the site was the same) by 0.02 eV (1.3%), and more held layers by 0.03 eV (2.0%), where the percentages are of those energies' mean size. The solid MoSi2 of a cycle's reactions is the usual form, against which this one's static energy is +0.028 eV an atom in rev-vdW-DF2. The film is taken to be this form of the crystal, though it may grow in another, or be amorphous.", "method": "Plane-wave PAW DFT. rev-vdW-DF2 made the structures and vibrations, from starts that learned potentials proposed, and r²SCAN+rVV10, optB88-vdW and RPBE are single points on those structures. optB88-vdW is close kin to rev-vdW-DF2, so their agreement shows little, and RPBE has no dispersion, so it binds large fragments too weakly. A star marks what is adsorbed. Each fragment is alone in its cell on a clean face, where a film that grows is crowded and rough. Energies are electronic, with no zero-point energy unless they say so. The slab is Mo18Si42, with its lowest 27 atoms held, in a cell of 1.07 nm² by 22.5 Å, with a dipole correction. Its k-mesh is 2×2 shifted for structures and 3×3 for energies, which are extrapolated from a Gaussian smearing of 0.2 eV. Each energy had a search for lower electronic states. rev-vdW-DF2's also tested for a magnet, and the other methods have spin only where it found one. Free molecules and solids were relaxed in rev-vdW-DF2 too, in cells and meshes of their own, and each method has one cutoff for them and the slab. Atoms count as bonded within 1.22 times the sum of their covalent radii plus 0.1 Å, and hollows of different stacking aren't told apart. Wavenumbers are with the slab held still, so by the reduced mass the stretch of a bond to one of its atoms is too low, by up to about half where that atom is much the lighter.", "search": "The learned potential PET-MAD relaxed 112 starts, which were made by docking it at random sites. It then tried 96 changes to the lowest. Another learned potential relaxed 144 more starts. DFT relaxed 3 of the proposed structures.", "known_errors": ["Against 9 binding energies of H, O and small molecules on Ru, Rh and Ir, derived from measurements, the mean absolute error was 0.33 eV (29% of the mean size) in rev-vdW-DF2, 0.49 (43%) in r²SCAN+rVV10, 0.33 (29%) in optB88-vdW and 0.29 (25%) in RPBE. In rev-vdW-DF2, all of them were too strong. RPBE's error is mostly that of NH₃ and two alkanes, which it binds too weakly or not at all. In rev-vdW-DF2, 7 differences between them of over 0.2 eV (0.61 on average) were 25% off, and 100% had the right sign. So rev-vdW-DF2 missed our pass mark (0.2 eV and 25%, with differences under 50% off and 85% right in sign). Trends between faces are barely tested. No measured case had a halogen, a precursor or a large ligand, or was on Mo or a compound.", "In all 26 whole reactions that were checked against tabulated enthalpies (of metal halides, carbonyls and RuO₄), all four methods put the way from the gaseous precursor to the film too far uphill, by a mean 1.6 to 1.9 eV a molecule (47% to 57% of the mean size). Their spread doesn't show this error, and how it's shared among the steps is unknown.", "A random 75 early fragments were searched again, about three times as hard and from another seed. In rev-vdW-DF2 that found a state over 0.1 eV lower (3% of a mean formation energy) in 6 of them, by at most 0.8 eV. The larger ones among them had had about 50 to 65 starts on PET-MAD, where later ones have 112."], "first_starts_that_became_something_else_on_PET-MAD": {"Mo(OH)Cl3* + Cl*": 33, "Mo(OH)Cl2* + 2 Cl*": 13, "Mo(OH)Cl* + 3 Cl*": 2, "MoCl2* + OH* + 2 Cl*": 1, "others": 1}, "formation_energy_eV": {"reaction": "Mo(solid) + 4 HCl(g) + H2O(g) → Mo(OH)Cl4* + 2.5 H2(g)", "rev-vdW-DF2": -4.05, "r²SCAN+rVV10": -4.66, "optB88-vdW": -4.37, "RPBE": -1.94, "range": "2.72 eV, 72% of their mean size (0.61 eV without RPBE)", "signs": "agree"}, "in_rev-vdW-DF2": {"bonded": "Mo to 2 Mo and 2 Si; Cl to 1 Si (×2); Cl to 1 Mo and 1 Si; O to 1 Si", "bonds_to_the_slab_Å": {"Mo1–Si(s)": [2.56, 2.57], "Mo1–Mo(s)": [3.12, 3.21], "Cl2–Si(s)": [2.33], "Cl4–Mo(s)": [2.49], "Cl4–Si(s)": [2.58], "Cl5–Si(s)": [2.2], "O6–Si(s)": [1.74]}, "own_bonds_Å": {"Mo1–Cl2": 2.49, "Mo1–Cl3": 2.39, "Mo1–Cl4": 2.42, "Mo1–Cl5": 2.55, "Mo1–O6": 2.18, "O6–H7": 0.98}, "bader_charge_e": -1.88, "bader_charges_e": {"Mo1": 1.22, "Cl2": -0.58, "Cl3": -0.54, "Cl4": -0.55, "Cl5": -0.64, "O6": -1.37, "H7": 0.59}, "work_function_eV": {"clean": 5.07, "with_it": 5.3}, "d_band_centre_of_the_bonded_atoms_when_clean_eV": -0.19, "moment_of_the_cell_μB": 0.94, "largest_move_of_a_slab_atom_Å": 0.97, "poses_and_their_eV_above_it_on_the_structures_mesh": [["Mo to 2 Mo and 2 Si; Cl to 1 Si (×2); Cl to 1 Mo and 1 Si; O to 1 Si", 0.0], ["Mo to 1 Mo and 3 Si; Cl to 1 Si (×2); Cl to 1 Mo and 1 Si; O to 1 Si", 0.21], ["Mo to 1 Mo and 4 Si; Cl to 1 Si (×2); O to 1 Si", 0.46]], "structure_Å": "Mo1 0.00 0.00 1.18; Cl2 1.32 1.91 2.10; Cl3 -0.67 -0.43 3.44; Cl4 -2.03 1.32 1.14; Cl5 1.92 -1.54 1.86; O6 -1.37 -1.69 1.00; H7 -1.84 -1.83 1.85; Mo(s) 0.12 -1.01 -1.77; Mo(s) -1.16 1.90 -1.13; Si(s) 1.32 1.70 -0.22; Si(s) 1.99 -0.81 -0.22; Si(s) -4.21 0.29 0.25; Si(s) -1.97 -2.20 -0.55"}, "notes_on_the_results": {"doubts": ["It moves an atom of the slab by 0.97 Å, so it doesn't simply lie on the face as that was cut."]}, "run_times": ["a search for a fragment's poses with the learned potential PET-MAD (67 atoms): 862 s on 16 vCPUs (Intel Xeon).", "relaxations with a learned potential, and not DFT (67 atoms): 24 s on one shared H100.", "rev-vdW-DF2 relaxation of a slab, 4 runs (60 to 67 atoms): 35 to 269 s each on 16 vCPUs (AMD EPYC, Intel Xeon).", "rev-vdW-DF2 single point on a slab, with a search for lower electronic states, 3 runs (60 to 67 atoms): 17 to 336 s each on 16 vCPUs (AMD EPYC, Intel Xeon).", "r²SCAN+rVV10 single point on a slab, with a search for lower electronic states, 2 runs (60 to 67 atoms): 61 to 308 s each on 16 vCPUs (AMD EPYC, Intel Xeon).", "optB88-vdW single point on a slab, with a search for lower electronic states, 2 runs (60 to 67 atoms): 101 to 145 s each on 16 vCPUs (AMD EPYC, Intel Xeon).", "RPBE single point on a slab, with a search for lower electronic states, 2 runs (60 to 67 atoms): 34 to 207 s each on 16 vCPUs (AMD EPYC, Intel Xeon).", "rev-vdW-DF2 force constants of an adsorbate by finite differences in the DFT code, 2 runs (67 atoms): 484 to 786 s each on 16 vCPUs (Intel Xeon)."]}